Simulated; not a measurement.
{"formula": "K2PuSnBr8", "space_group": "P2/m", "property": "Mössbauer parameters", "of": {"nucleus": "119Sn"}, "method": {"name": "r²SCAN", "program": "dft", "known_error": "In our tests its isomer shifts missed 27 measured ones by 0.12 mm/s on average, and its splittings were typically a quarter off, and too large for tin(II)."}, "notes": ["The parameters are for atoms at rest. Velocities are for the γ ray of 23.87 keV. They are calculated without the U, on the structure and in the magnetic order that r²SCAN+U gave. The splitting has the sign of eQVzz, for the excited level's tabulated quadrupole moment Q of −132 mb (Stone, IAEA, INDC(NDS)-0833, 2021).", "The hyperfine field rests on the calculated magnetic order, leaves out its orbital and dipolar parts, and isn't given as a value. At Sb in Pd₂MnSb it was 15% too large (Phys. Rev. C 13, OSTI 7362589).", "The isomer shift is against CaSnO₃ or SnO₂, from the density at the nucleus by a straight line that is fitted to the measured shifts of 27 sites. How well it ranks similar crystals hasn't been tested.", "Spin–orbit coupling is left out, which can move the gradients at and beside Pu and Sn. In our tests it moved some heavy elements' by next to nothing, and Bi's in Bi₂Se₃ by over half.", "The gradients are those of the magnetic state, whose order, uneven filling of the orbitals or slight distortion can give a site a gradient or an asymmetry that the structure's symmetry forbids.", "The remaining notes are on the crystal's structure and ground state.", "r²SCAN+U can choose the wrong magnetic order, or give one to a crystal that really has none."], "caution": "The crystal's structure or ground state is in some doubt; see the notes after the results.", "values": {"sites": {"Sn": {"isomer_shift_mm_per_s": 2.9, "quadrupole_splitting_mm_per_s": 0.87, "Vzz_1e21_V_per_m2": -10.4, "asymmetry": 0.21, "Vzz_axis": "towards a neighbouring Br", "contact_hyperfine_field_T": null}}}, "structure": {"cell": {"a": 7.011, "b": 8.834, "c": 7.335, "beta": 92.62}, "sites": [["K", "2i", 0, 0.2536, 0], ["Pu", "1g", 0.5, 0, 0.5], ["Sn", "1h", 0.5, 0.5, 0.5], ["Br", "2m", 0.2757, 0, 0.1714], ["Br", "2n", 0.2922, 0.5, 0.18], ["Br", "4o", 0.2735, 0.2567, 0.6294]], "relaxed_in": "r²SCAN+U (U = 1 eV on Pu)", "starting_structure": "a calculated one from the Alexandria database"}, "ground_state": {"method": "r²SCAN+U", "program": "dft", "energy_above_hull_meV_per_atom": 97, "magnetic_order": "antiferromagnetic", "kind_of_order_is_decided_in_this_method": false}, "notes_on_the_results": {"notes": ["At Sn the calculation gives a contact hyperfine field of size 549.5 T.", "By Löwdin's projections, Sn's valence shell holds 1.62 s and 1.61 p electrons, of which the p orbital along the axis of Vzz holds 0.57 electrons, and the two across it 0.52 each on average. These counts move charge from anions to cations, so they compare only between sites with like neighbours, and to about 0.03 electron. In our tests an imbalance of under 0.2 electron followed the gradient poorly. In a few test crystals an s electron was worth about +3.6 mm/s of shift, and a p electron −0.4.", "The remaining notes are on the crystal's structure and ground state.", "The ground state's moments on plutonium are the spins alone, without the orbital moments that spin–orbit coupling brings. The real moments on plutonium, and their order, may be quite different, or they may vanish.", "The magnetic order is undecided, since the lowest states are too close to rank with confidence.", "The electrons with a U may settle in several states, and this is the lowest that a search found in this cell."]}, "run_times": {"this_property": ["r²SCAN single point, 4 runs (24 atoms, spin-polarised): from 3.7 min (48 k-points) to 11 min (108 k-points) on 16 vCPUs, summing to 31 min.", "r²SCAN single point with electric field gradients, 2 runs (24 atoms, spin-polarised): 5.1 min (108 k-points) and 59 min (210 k-points) on 16 vCPUs.", "Together these used 25 vCPU-hours."]}}